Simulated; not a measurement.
{"formula": "BaYBO4", "space_group": "P2_1/m", "property": "band gap under pressure", "method": {"name": "r²SCAN, from cells of slightly less and more volume with the shape and atoms relaxed, at 0 K", "program": "dft", "known_error": "In our tests of r²SCAN on nine mostly stiff crystals without moments, the gap's dE/d ln V was on average 1.0 eV from the measured one and its dE/dP 7 meV per GPa, though a soft crystal's error per GPa can be many times that."}, "notes": ["The remaining notes are on the crystal's structure and ground state.", "The gap in r²SCAN is typically 20 to 30% too narrow, by our tests."], "caution": "Some of these results are doubtful; see the notes after them.", "values": {"gap_slope_with_pressure_meV_per_GPa": null, "gap_slope_with_log_volume_eV": null, "least_direct_gap_slope_with_log_volume_eV": null, "hydrostatic_bulk_modulus_GPa": null}, "structure": {"cell": {"a": 4.941, "b": 5.362, "c": 7.283, "beta": 111.33}, "sites": [["Ba", "2e", 0.1776, 0.25, 0.4135], ["Y", "2e", 0.2852, 0.25, 0.9679], ["B", "2e", 0.6924, 0.25, 0.8119], ["O", "2e", 0.8685, 0.25, 0.0298], ["O", "2e", 0.8755, 0.25, 0.692], ["O", "4f", 0.4983, 0.5246, 0.2242]], "relaxed_in": "r²SCAN", "starting_structure": "a calculated one from the Alexandria database"}, "ground_state": {"method": "r²SCAN", "program": "dft", "energy_above_hull_meV_per_atom": 66, "band_gap_eV": 5.16, "magnetic_order": "none"}, "notes_on_the_results": {"notes": ["Under pressure the cell's shape doesn't follow smoothly, so the numbers that follow may be far off, and don't count as results. With 2% less and more volume (steps of 0.02 in ln V), and the shape and atoms relaxed, the pressure changes by +1.39 and −1.37 GPa, which is a bulk modulus of 69.0 GPa. Each 1% of volume changes a by 0.72%, b by 0.25% and c by −0.27%, and the angles too. The r²SCAN gap changes by +159 meV when squeezed and by −179 meV when stretched. Those make no single slope. The squeezed side alone gives a dE/d ln V of −7.94 eV and the stretched side −8.96, and neither counts as a result. The least direct gap changes by +158 meV when squeezed and by −181 meV when stretched. Those make no single slope. The squeezed side alone gives a dE/d ln V of −7.90 eV and the stretched side −9.04, and neither counts as a result."]}, "run_times": {"this_property": ["r²SCAN relaxation in a fixed cell, 9 runs (14 atoms, 216 k-points): from 11 s to 21 s (both of those: 5 steps) on 16 vCPUs (AMD EPYC), summing to 2.3 min.", "r²SCAN single point with band energies (14 atoms, 60 k-points, bands at 80 k-points): 5 s on 16 vCPUs (AMD EPYC).", "r²SCAN single point with band energies, 2 runs (14 atoms, 60 k-points, bands at 60 k-points): 21 to 22 s each on 4 vCPUs (AMD EPYC).", "Together these used 42 vCPU-minutes."]}}